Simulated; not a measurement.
{"series": "Conductors on both sides of 4 atomic planes of HfN(001)", "what_changes": "the conductor, and with it the match of the lattices", "about": "These values are gathered from the members' own records, and the series may have further members that aren't given here. A pair of members is compared in the methods that have both. The methods disagree on it if two put it in opposite orders, each by more than any stated margin, and it's otherwise too close to tell if one is within that margin. Signs are counted likewise. A percentage is null where the mean size is within the margin. Agreement between methods doesn't show that they're right.", "quantities": [{"quantity": "the specific resistance at 300 K, in fΩ m²", "methods_and_checks": ["Landauer transmission at zero bias between perfect leads, by plane-wave DFT, with every method on one structure. The value is 1/G − (1/G₁ + 1/G₂)/2, where G₁ and G₂ are the ballistic conductances of the two leads alone. This method missed its lab check. On sharp joins of 27 pairs of elemental metals, the main method differed from the resistances measured in cold, mostly sputtered multilayers by a factor of 1.8 on average, with 16 too high, and several off by over threefold. A magnet counted by a quarter of the sum of its two spins' resistances. Without the 4 pairs that mix most in those samples the mean factor was 1.6. Where two pairs' measurements differ by over 75%, it ordered them rightly 83% of the time. Through a layer of h-BN it was many orders of magnitude under the one measurement, whose transferred sheet may not have been in clean contact. We found no usable measurement for a conducting liner, a residue or a compound's join."], "members": [{"member": "Cu(111)", "note": "15:8:15 cells of Cu:HfN:Cu, with their closest rows of metal atoms 0° apart and strains of up to 1.8%. Other forms, in r²SCAN: 2.89 (0.00 J/m² higher).", "r²SCAN": 3.19, "PBEsol": 2.85, "LAK": 3.44}, {"member": "Ir(111)", "note": "5:3:5 cells of Ir:HfN:Ir, with their closest rows of metal atoms 14° apart and strains of up to 2.7%.", "r²SCAN": 25.8, "PBEsol": 19.5, "LAK": 29.1, "PBEsol+SOC": 21.8}, {"member": "Mo(110)", "note": "7:5:7 cells of Mo:HfN:Mo, with their closest rows of metal atoms 9° apart and strains of up to 1.7%.", "r²SCAN": 3.23, "PBEsol": 2.94, "LAK": 3.47}, {"member": "Rh(111)", "note": "5:3:5 cells of Rh:HfN:Rh, with their closest rows of metal atoms 14° apart and strains of up to 1.9%.", "r²SCAN": 22.6, "PBEsol": 16.3, "LAK": 26.5}, {"member": "Ru(0001)", "note": "5:3:5 cells of Ru:HfN:Ru, with their closest rows of metal atoms 14° apart and strains of up to 2.3%.", "r²SCAN": 3.35, "PBEsol": 3.04, "LAK": 3.58}], "agreement": {"margin": 0.02, "all methods": {"on_each_member's_sign": {"agree": 5, "disagree": 0}, "on_each_pair's_order": {"agree": 10, "disagree": 0}}, "PBEsol against r²SCAN": {"on_each_member's_sign": {"agree": 5, "disagree": 0}, "on_each_pair's_order": {"agree": 10, "disagree": 0}, "mean_difference": -2.71, "mean_absolute_difference_as_percent_of_the_mean_size": 23.3, "mean_absolute_difference_in_changes_between_members_as_percent_of_their_mean_size": 27.9}, "LAK against r²SCAN": {"on_each_member's_sign": {"agree": 5, "disagree": 0}, "on_each_pair's_order": {"agree": 10, "disagree": 0}, "mean_difference": 1.58, "mean_absolute_difference_as_percent_of_the_mean_size": 13.6, "mean_absolute_difference_in_changes_between_members_as_percent_of_their_mean_size": 16.1}}}, {"quantity": "the work of adhesion (the least, where several interfaces were parted), in J/m²", "methods_and_checks": ["Plane-wave DFT, at 0 K, with the other methods as single points. Works of adhesion missed our lab check, on 12 similar pairs, nearly all with Cu. Clean cells at 0 K differed from the measurements, most of which were made hot, by 99% of their size on average (10 too high)."], "members": [{"member": "Cu(111)", "note": "15:8:15 cells of Cu:HfN:Cu, with their closest rows of metal atoms 0° apart and strains of up to 1.8%.", "r²SCAN": 1.97, "PBEsol": 1.92, "RPBE": 1.28}, {"member": "Ir(111)", "note": "5:3:5 cells of Ir:HfN:Ir, with their closest rows of metal atoms 14° apart and strains of up to 2.7%.", "r²SCAN": 3.58, "PBEsol": 3.12, "RPBE": 2.7}, {"member": "Mo(110)", "note": "7:5:7 cells of Mo:HfN:Mo, with their closest rows of metal atoms 9° apart and strains of up to 1.7%.", "r²SCAN": 2.67, "PBEsol": 2.65, "RPBE": 2.05}, {"member": "Rh(111)", "note": "5:3:5 cells of Rh:HfN:Rh, with their closest rows of metal atoms 14° apart and strains of up to 1.9%.", "r²SCAN": 3.27, "PBEsol": 2.88, "RPBE": 2.42}, {"member": "Ru(0001)", "note": "5:3:5 cells of Ru:HfN:Ru, with their closest rows of metal atoms 14° apart and strains of up to 2.3%.", "r²SCAN": 2.68, "PBEsol": 2.67, "RPBE": 1.98}], "agreement": {"margin": 0.05, "all methods": {"on_each_member's_sign": {"agree": 5, "disagree": 0}, "on_each_pair's_order": {"agree": 9, "disagree": 0, "too_close_to_tell": 1}}, "PBEsol against r²SCAN": {"on_each_member's_sign": {"agree": 5, "disagree": 0}, "on_each_pair's_order": {"agree": 9, "disagree": 0, "too_close_to_tell": 1}, "mean_difference": -0.186, "mean_absolute_difference_as_percent_of_the_mean_size": 6.6, "mean_absolute_difference_in_changes_between_members_as_percent_of_their_mean_size": 33.2}, "RPBE against r²SCAN": {"on_each_member's_sign": {"agree": 5, "disagree": 0}, "on_each_pair's_order": {"agree": 9, "disagree": 0, "too_close_to_tell": 1}, "mean_difference": -0.748, "mean_absolute_difference_as_percent_of_the_mean_size": 26.4, "mean_absolute_difference_in_changes_between_members_as_percent_of_their_mean_size": 17.8}}}]}